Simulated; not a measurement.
{"series": "Selective deposition: each precursor, with no inhibitor, on two surfaces. The first is bare Mo(110), and the second is α-cristobalite SiO₂(101) with 4.9 Cl per nm²", "what_changes": "the precursor", "about": "These values are gathered from the members' own records, and the series may have further members that aren't given here. A pair of members is compared in the methods that have both. The methods disagree on it if two put it in opposite orders, each by more than any stated margin, and it's otherwise too close to tell if one is within that margin. Signs are counted likewise. A percentage is null where the mean size is within the margin. Agreement between methods doesn't show that they're right.", "quantities": [{"quantity": "log₁₀ of the precursor's uptake on the first surface over that on the second, at 250 °C", "methods_and_checks": ["Plane-wave PAW DFT, on periodic slabs. Learned potentials quenched any glass and proposed the poses and paths, and r²SCAN+rVV10 refined the lowest, so it gives the structures, bond lengths and charges. The other functionals' energies are single points on those structures, with hybrids only where the slab has a gap. A lower pose or path may exist, and only a few sorts of first reaction were searched. Rates are by transition-state theory, with the precursor at 10 Pa, and some vibrations only estimated. They can't exceed the collisions, so methods that reach that limit agree whatever their barriers. The precursor's uptake is how often an empty site gains it for at least a second. Where the bound molecule stays that long, every collision is assumed to count, less any that a calculated saddle before that state turns back. Otherwise it's the collisions times the chance of its likeliest reaction that leaves its central atom there. It has a range where a product can fall back or carry that atom off, or where the whole molecule, if it ignored its neighbours, would fill most sites but leaves within a second, as the further step that uses that state up takes a second or no time. Where r²SCAN+rVV10 has a by-product leave within that second, its calculated exit is the further step, and gives no range. A method that gives a member such a range has no value for it, so the tallies leave it out, and can overstate the agreement. An H that splits off on a metal is assumed not to return. rev-vdW-DF2 and optB88-vdW are close kin, so their agreement shows little. A star marks what is bound to the surface, and ·H a molecule or ligand that has taken up a hydrogen. This method's transition states missed our check against measurements: r²SCAN+rVV10 put 18 of 19, mostly of small molecules on silicon and metals, lower against the gas than experiments do, and was off by 0.38 eV on average (76% of their mean size, or 3.7 decades in a rate at 250 °C), and rev-vdW-DF2 by 0.30 eV (59%). A second check judged r²SCAN+rVV10's mean errors by pass marks that we fixed beforehand. Its measurements are mostly of small molecules, and its desorptions mostly of weakly bound ones, near 200 K. The 55 free-energy barriers to desorption from metals were 22% off, mostly too high, which passes, but is no better than guessing one value for all (rev-vdW-DF2 was 30% off, mostly too low, and misses). Without Au and Ag r²SCAN+rVV10's error is 32%, which would miss. The 31 on bare oxides and graphite were 18% off, which passes (rev-vdW-DF2 was 29% off, and misses). The 20 prefactors of desorption were 1.5 decades off, mostly too high, which only just passes, but is no better than guessing one value for all. The 16 free-energy barriers to a first reaction on metals were 26% off, mostly too low, which misses (rev-vdW-DF2 was 26% off, mostly too low, and misses). The 14 free-energy barriers to a layer's decomposition on metals were 51% off, mostly too high, which misses, and is no better than guessing one value for all (rev-vdW-DF2 was 50% off, and misses). The worst was four times too high, in a perfect layer that left its fragments no free site, and 3 more layers gave no value. The 10 chances that a precursor reacts at a collision were 4.2 decades off, too high in 8, which misses, and is no better than guessing one value for all (rev-vdW-DF2 was 4.0 decades off, too high in 8, and misses). About half of those references are our estimates from the dose that saturates a face, whereas the calculation is for its best site. The 12 chances that H₂ or CH₄ reacts at a collision with a metal were 1.6 decades off, too high in 12, which passes (rev-vdW-DF2 was 1.0 decades off, too high in 10, and passes). The 43 full layers' densities were 27% off, which misses. On metals the outcome was right for 42 of 43 molecules that react on heating, and 18 of 27 that leave whole, which misses. Another 5 of its slowest cases hadn't ended. No rate was checked for a precursor of Mo, Ru or Hf, on a native oxide, or for any precursor on a layer. Such calculations failed our test of whether they predict a measured selectivity. A kinetic rule, which we fixed beforehand, turned their energies into a call of growth on one surface, on the other, or with no selectivity. It was right for 22 of 50 published cases (44%), where always saying “no selectivity” is right for 25. Of the 25 selective cases it got 6 and had 3 backwards, and it called 9 of the other 25 selective. Where all the functionals agreed it was right for 19 of 38. On 24 further cases it got 11, as does that same guess. This tests the slabs, the energies and that rule together, and says nothing of any one energy's accuracy. The simpler comparisons of rates that are given here weren't tested themselves, and neither they nor the methods' agreement should be read as a forecast of whether or where a film grows. Each surface is one small, ideal patch, which is taken to stay as it is. A rate is that of the most reactive site that was found, however scarce, so a face with few such sites can seem as reactive as one with many. Steps, grain boundaries, dirt, later reactions, the precursor's decomposition in the gas and the growth of nuclei are left out, so a ratio of first steps' rates isn't a film's selectivity."], "members": [{"member": "Mo(CO)₆ [hexacarbonylmolybdenum]", "note": "By r²SCAN+rVV10, on Mo(110) the precursor binds by 5.4 eV and stays, and is assumed to be taken up at every collision, which is an upper limit, as any barrier on its way in is left out. On Mo(110) its bound state already has a bond far longer than in the gas, and so is partly reacted. On chlorinated cristobalite the precursor is taken up by reacting (Mo(CO)₆ → Mo(CO)₅* + CO), at about 10^-10 s⁻¹. Its calculated uptake is at least tenfold faster on Mo(110) by all 3 methods. Its binding on Mo(110) has these doubts. The bound molecule has a bond far longer than in the gas (Mo–C, by 22%), so it's only loosely called whole.", "r²SCAN+rVV10": 13.8, "rev-vdW-DF2": 14.8, "optB88-vdW": 12.0}, {"member": "MoCl₅ [molybdenum pentachloride]", "note": "By r²SCAN+rVV10, on Mo(110) the precursor binds by 6.8 eV and stays, and is assumed to be taken up at every collision, which is an upper limit, as any barrier on its way in is left out. On chlorinated cristobalite the precursor is taken up by reacting (MoCl₅ → MoCl₄* + Cl*, opening one of the face's Si–O bonds), at under 10^-10 s⁻¹. On chlorinated cristobalite that reaction may have an easier way than the one that is given, so the rate may be too low. Its calculated uptake is at least tenfold faster on Mo(110) by all 3 methods. Its binding on Mo(110) has these doubts. The search for poses also met a reacted state (MoCl₅ → MoCl₃* + Cl* + Cl*) at about -7.7 eV in r²SCAN+rVV10, below the bound molecule and every product on the surface that is given. No path to it is given, so the molecule may be held more firmly than these values and rates suggest. Its reaction on chlorinated cristobalite has these doubts. A path with a saddle 0.20 eV lower was passed over, for its poorer product or its other stages.", "r²SCAN+rVV10": 33.4, "rev-vdW-DF2": 34.0, "optB88-vdW": 32.1}, {"member": "MoOCl₄ [tetrachlorooxomolybdenum]", "note": "By r²SCAN+rVV10, on Mo(110) the precursor is taken up by reacting (MoOCl₄ → MoOCl₃* + Cl*), at about 10^4 s⁻¹. On Mo(110) DFT didn't search for a barrier on the way to that path's start, so the rate may be too high. On chlorinated cristobalite the precursor is taken up by reacting (MoOCl₄ → MoOCl₄(Cl)*, with what it took from the face in brackets), at under 10^-10 s⁻¹. Its calculated uptake is at least tenfold faster on Mo(110) by all 3 methods. Its binding on Mo(110) has these doubts. No bound state of the whole molecule was found. The search for poses also met a reacted state (MoOCl₄ → MoOCl* + Cl* + Cl* + Cl*) at about -8.4 eV in r²SCAN+rVV10, below the bound molecule and every product on the surface that is given. No path to it is given, so the molecule may be held more firmly than these values and rates suggest. Its reaction on Mo(110) has these doubts. Its binding on chlorinated cristobalite has these doubts. D3's coefficients for Mo switch near these structures, by a step of about 0.08 eV for each such atom, so HSE06-D3(BJ)'s values are less sure."}]}, {"quantity": "the precursor's binding energy on the first clean surface less that on the second, in eV, which is negative where the first binds it more strongly"}]}